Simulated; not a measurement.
{"series": "The residual resistivity of silicides with vacancies on sites of Si, about 12 for each 100 of all the crystal's sites", "what_changes": "the host", "about": "These values are gathered from the members' own records, and the series may have further members that aren't given here. A pair of members is compared in the methods that have both. The methods disagree on it if two put it in opposite orders, each by more than any stated margin, and it's otherwise too close to tell if one is within that margin. Signs are counted likewise. A percentage is null where the mean size is within the margin. Agreement between methods doesn't show that they're right.", "quantities": [{"quantity": "the residual resistivity, in µΩ·cm", "methods_and_checks": ["The Kubo–Greenwood formula on plane-wave DFT in VASP, with our own extrapolation from an added scattering rate η to none, in three random supercells of about 200 sites, with their atoms at rest after relaxations by a learned potential and then PBEsol. The cells' scatter leaves a value unsure by several per cent or more, in all the methods alike, so close members' order is unsure. We didn't calculate whether a crystal would hold so much disorder. We compared about 680 of our results with about 3 defects for each 100 sites, in PBEsol, with the dilute limit by another method and program, which they needn't match exactly. In hosts with ample carriers, about 530 defects with no spin gave a median of 0.99 times that limit, with four fifths between 0.78 and 1.22 times, and all between 0.3 and 2.5. Another 70 weak scatterers, whose limit is under 5 µΩ·cm, gave 0.8 to 2.3 times, and 34 that were run with spin 0.2 to 1.9. In semimetals and other hosts with few carriers, 46 gave 0.1 to 3.3 times. That leaves out the cases that we call unresolved and ten whose guests lay in another place, and no larger amount was compared. The functionals share these errors, so their spread is no bound on them. This method narrowly passed its lab check on crystals. r²SCAN (or PBEsol, for three with moments) was off by a factor of 1.32 on average, where our limit for passing is 1.35, against the measured residual resistivities of 21 crystals with 2 to 26% of vacancies or solutes. It gave 0.6 to 1.3 times the measured value, but 3.5 times for one nitride whose perfect crystal is unstable. It put in the right order all ten pairs that differ only in amount, and whose measured values differ by over 20%. None had interstitials or exchanged atoms, and none was of NiAl, TiN, Ru, Mo, Rh or Ir."], "members": [{"member": "Co2Si (space group Pnma), with 12.0 for each 100 of all its sites, which is 36% of its Si sites", "PBEsol": 122.0, "r²SCAN": 117.0, "LDA": 124.0}, {"member": "CoSi (B20), with 12.0 for each 100 of all its sites, which is 24% of its Si sites", "note": "This method couldn't resolve the resistivity, so none is given. The perfect crystal should give zero, but on average over the functionals it gives over half as much as these cells, as the fit can take low transitions between a crystal's own bands for scattering."}, {"member": "CoSi2 (fluorite), with 12.1 for each 100 of all its sites, which is 18% of its Si sites", "note": "Its moments began parallel, and its electrons' spins never flip. Unaligned moments or spin–orbit coupling could raise the value. r²SCAN tends to overestimate metals' moments. Above about 300 µΩ·cm, localisation and the functionals' too small gaps matter, so the true value may be far higher. In the relaxation up to 42% of a cell's atoms on sites moved by over 0.6 Å, so the lattice has partly rebuilt itself, and the name says only how it began. A cell changed its shape by 9%, which a film's surroundings might not allow. A relaxation stopped early, with forces of up to 0.16 eV/Å and pressures of up to 0.6 GPa.", "PBEsol": 267.0, "r²SCAN": 311.0, "LDA": 261.0}, {"member": "IrSi (MnP type), with 12.0 for each 100 of all its sites, which is 24% of its Si sites", "note": "In our other runs, in r²SCAN and PBEsol, this crystal distorted throughout a point defect's cell, so part of the value may come from the host's own distortion. A cell changed its shape by 9%, which a film's surroundings might not allow. So it may no longer have the named structure.", "r²SCAN": 189.0, "PBEsol": 177.0, "LDA": 173.0}, {"member": "Mo3Si (A15), with 12.0 for each 100 of all its sites, which is 48% of its Si sites", "r²SCAN": 88.8, "PBEsol": 87.0, "LDA": 85.9}, {"member": "MoSi2 (C11b), with 12.2 for each 100 of all its sites, which is 18% of its Si sites", "note": "In r²SCAN, PBEsol and LDA the cells differ so much that the value is over 15% unsure. The perfect crystal has few or slow carriers, which so few k-points sample poorly, so with few or weak defects the value may be off severalfold. In the relaxation up to 13% of a cell's atoms on sites moved by over 0.6 Å, so the lattice has partly rebuilt itself, and the name says only how it began. A cell changed its shape by 6%, which a film's surroundings might not allow. A relaxation stopped early, with forces of up to 0.42 eV/Å and pressures of up to 0.1 GPa.", "r²SCAN": 264.0, "PBEsol": 246.0, "LDA": 243.0}, {"member": "NbSi2 (C40), with 12.2 for each 100 of all its sites, which is 18% of its Si sites", "note": "In the relaxation up to 14 of a cell's atoms on sites moved by over 0.6 Å, so many of its defects may have changed their form, and the name says only how they began. A relaxation stopped early, with forces of up to 0.13 eV/Å and pressures of up to 0.2 GPa.", "r²SCAN": 202.0, "PBEsol": 193.0, "LDA": 193.0}, {"member": "Ni2Si (δ phase), with 12.0 for each 100 of all its sites, which is 36% of its Si sites", "note": "Its moments began parallel, and its electrons' spins never flip. Unaligned moments or spin–orbit coupling could raise the value. r²SCAN tends to overestimate metals' moments. In the relaxation up to 14% of a cell's atoms on sites moved by over 0.6 Å, so the lattice has partly rebuilt itself, and the name says only how it began. A relaxation stopped early, with forces of up to 0.20 eV/Å and pressures of up to 0.4 GPa.", "PBEsol": 103.0, "r²SCAN": 106.0, "LDA": 101.0}, {"member": "NiSi (MnP type), with 12.0 for each 100 of all its sites, which is 24% of its Si sites", "note": "In the relaxation up to 78% of a cell's atoms on sites moved by over 0.6 Å, so the lattice has partly rebuilt itself, and the name says only how it began. A cell changed its shape by 12%, which a film's surroundings might not allow.", "r²SCAN": 157.0, "PBEsol": 151.0, "LDA": 148.0}, {"member": "NiSi2 (fluorite), with 12.1 for each 100 of all its sites, which is 18% of its Si sites", "note": "A relaxation stopped early, with forces of up to 0.11 eV/Å and pressures of up to 0.7 GPa.", "r²SCAN": 131.0, "PBEsol": 120.0, "LDA": 117.0}, {"member": "Pd2Si (Fe2P type), with 12.2 for each 100 of all its sites, which is 37% of its Si sites", "note": "In our other runs, in r²SCAN, this crystal distorted easily beside a defect, so part of the value may come from the host's own distortion. In the relaxation up to 60% of a cell's atoms on sites moved by over 0.6 Å, so the lattice has partly rebuilt itself, and the name says only how it began. A cell changed its shape by 11%, which a film's surroundings might not allow.", "r²SCAN": 91.2, "PBEsol": 92.5, "LDA": 92.1}, {"member": "PtSi (MnP type), with 12.0 for each 100 of all its sites, which is 24% of its Si sites", "note": "Even with no defects, the shaken crystal's atoms ended 0.10 Å (rms) from the sites that another functional gave, so the host is unstable, or its structure depends on the functional. Its own distortion is in these values and in the perfect crystal's. In our other runs, in r²SCAN, this crystal distorted throughout a point defect's cell, so part of the value may come from the host's own distortion. A cell changed its shape by 6%, which a film's surroundings might not allow.", "r²SCAN": 166.0, "PBEsol": 159.0, "LDA": 157.0}, {"member": "RhSi (MnP type), with 12.0 for each 100 of all its sites, which is 24% of its Si sites", "note": "In the relaxation up to 38% of a cell's atoms on sites moved by over 0.6 Å, so the lattice has partly rebuilt itself, and the name says only how it began. A cell changed its shape by 11%, which a film's surroundings might not allow. A relaxation stopped early, with forces of up to 0.35 eV/Å and pressures of up to 0.2 GPa.", "r²SCAN": 173.0, "PBEsol": 172.0, "LDA": 170.0}, {"member": "RuSi (CsCl type), with 11.8 for each 100 of all its sites, which is 24% of its Si sites", "r²SCAN": 67.4, "PBEsol": 62.2, "LDA": 61.4}, {"member": "TaSi2 (C40), with 12.2 for each 100 of all its sites, which is 18% of its Si sites", "r²SCAN": 196.0, "PBEsol": 186.0, "LDA": 186.0}, {"member": "TiSi (FeB type), with 12.0 for each 100 of all its sites, which is 24% of its Si sites", "note": "Its moments began parallel, and its electrons' spins never flip. Unaligned moments or spin–orbit coupling could raise the value. r²SCAN tends to overestimate metals' moments. The perfect crystal should give zero, but gives 36 µΩ·cm in PBEsol, 36 µΩ·cm in r²SCAN and 36 µΩ·cm in LDA, as the fit can take low transitions between a crystal's own bands for scattering. But these cells' spectrum in PBEsol is flat on average up to 0.3 eV, and each method's value is within 10% of what its lowest 0.05 eV gives with no fit, so the fit probably doesn't err so here. The perfect crystal has few or slow carriers, which so few k-points sample poorly, so with few or weak defects the value may be off severalfold. In the relaxation up to 11% of a cell's atoms on sites moved by over 0.6 Å, so the lattice has partly rebuilt itself, and the name says only how it began. A cell changed its shape by 6%, which a film's surroundings might not allow. A relaxation stopped early, with forces of up to 0.12 eV/Å and pressures of up to 0.2 GPa.", "PBEsol": 179.0, "r²SCAN": 194.0, "LDA": 178.0}, {"member": "TiSi2 (C49), with 12.1 for each 100 of all its sites, which is 18% of its Si sites", "r²SCAN": 173.0, "PBEsol": 167.0, "LDA": 168.0}, {"member": "TiSi2 (C54), with 11.9 for each 100 of all its sites, which is 18% of its Si sites", "note": "In the relaxation up to 24% of a cell's atoms on sites moved by over 0.6 Å, so the lattice has partly rebuilt itself, and the name says only how it began. A cell changed its shape by 7%, which a film's surroundings might not allow. A relaxation stopped early, with forces of up to 0.39 eV/Å and pressures of up to 0.3 GPa.", "r²SCAN": 155.0, "PBEsol": 153.0, "LDA": 154.0}, {"member": "VSi2 (C40), with 12.2 for each 100 of all its sites, which is 18% of its Si sites", "note": "Its moments began parallel, and its electrons' spins never flip. Unaligned moments or spin–orbit coupling could raise the value. r²SCAN tends to overestimate metals' moments. The perfect crystal should give zero, but gives 19 µΩ·cm in PBEsol and 19 µΩ·cm in LDA, as the fit can take low transitions between a crystal's own bands for scattering. But these cells' spectrum in PBEsol is flat on average up to 0.3 eV, and each method's value is within 10% of what its lowest 0.05 eV gives with no fit, so the fit probably doesn't err so here. The perfect crystal has few or slow carriers, which so few k-points sample poorly, so with few or weak defects the value may be off severalfold. In the relaxation up to 19% of a cell's atoms on sites moved by over 0.6 Å, so the lattice has partly rebuilt itself, and the name says only how it began. A cell changed its shape by 6%, which a film's surroundings might not allow.", "PBEsol": 205.0, "r²SCAN": 226.0, "LDA": 204.0}, {"member": "WSi2 (C11b), with 12.2 for each 100 of all its sites, which is 18% of its Si sites", "note": "The perfect crystal has few or slow carriers, which so few k-points sample poorly, so with few or weak defects the value may be off severalfold. A cell changed its shape by 4%, which a film's surroundings might not allow.", "r²SCAN": 193.0, "PBEsol": 185.0, "LDA": 184.0}, {"member": "ZrSi2 (C49), with 11.8 for each 100 of all its sites, which is 18% of its Si sites", "r²SCAN": 217.0, "PBEsol": 208.0, "LDA": 208.0}], "agreement": {"margin": 2.0, "all methods": {"on_each_member's_sign": {"agree": 20, "disagree": 0}, "on_each_pair's_order": {"agree": 182, "disagree": 2, "too_close_to_tell": 6}}, "r²SCAN against PBEsol": {"on_each_member's_sign": {"agree": 20, "disagree": 0}, "on_each_pair's_order": {"agree": 182, "disagree": 1, "too_close_to_tell": 7}, "mean_difference": 9.13, "mean_absolute_difference_as_percent_of_the_mean_size": 6.0, "mean_absolute_difference_in_changes_between_members_as_percent_of_their_mean_size": 17.3}, "LDA against PBEsol": {"on_each_member's_sign": {"agree": 20, "disagree": 0}, "on_each_pair's_order": {"agree": 185, "disagree": 0, "too_close_to_tell": 5}, "mean_difference": -1.32, "mean_absolute_difference_as_percent_of_the_mean_size": 1.1, "mean_absolute_difference_in_changes_between_members_as_percent_of_their_mean_size": 3.5}}}]}